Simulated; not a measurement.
{"formula": "Nb5V", "space_group": "C2/m", "property": "orbital make-up of the electronic states", "method": {"name": "r²SCAN, with Löwdin's projections of the states", "program": "our DFT code", "known_error": "In our tests on 61 crystals, our DFT code and VASP agreed within 0.05 eV on a centre and 1 point on a share nine times in ten, but another choice of orbitals often changes a share by 10 to 60% of itself, and typically moves a centre by 0.1 eV, or by 0.3 for an early metal's d and 0.7 for a metal's p."}, "notes": ["Our DFT code projects the states on free atoms' orbitals, made orthogonal by Löwdin's method, and our own script averages over energy, so counts and shares are approximate.", "A shell's centre is the mean energy of the middle 80% of its filled states, over all its element's atoms, and its marks are the means around their 10% and 90% points. Its count includes its share of the bonds, so a formally empty shell has one too.", "Energies are from the Fermi level, and states are counted down to −17 eV. A shell may have gaps between its marks, so its centre is a mean and needn't be a level. Weight in a distant band can pull a mark far out, and the centre too.", "Densities of states are of both spins, and are converged to about 5%, except beside narrow peaks and in dips. Those at the Fermi level are averaged over about 0.1 eV, so beside a steep edge they take in its tail.", "The rest of the states lies in shells that aren't named, such as most elements' outer s, or in no orbital, as between the atoms. Most metals' empty p shells aren't projected on, so their neighbours' counts and shares take in part of that weight.", "The remaining notes are on the crystal's structure and ground state.", "r²SCAN can give a metal moments that are too large, or that the real one lacks, and can choose the wrong order."], "caution": "The crystal's structure or ground state is in some doubt; see the notes after the results.", "structure": {"cell": {"a": 10.305, "b": 3.28, "c": 6.524, "beta": 108.15}, "sites": [["Nb", "2a", 0, 0, 0], ["Nb", "4i", 0.3334, 0, 0.6642], ["Nb", "4i", 0.337, 0, 0.171], ["V", "2c", 0, 0, 0.5]], "relaxed_in": "r²SCAN", "starting_structure": "a calculated one from the Alexandria database"}, "values": {"filled_shells": {"Nb 4d": {"electrons_per_atom": 4.3, "centre_eV": -1.73, "lower_mark_eV": -3.3, "upper_mark_eV": -0.3}, "V 3d": {"electrons_per_atom": 3.8, "centre_eV": -1.4, "lower_mark_eV": -2.9, "upper_mark_eV": -0.3}}, "states_at_the_fermi_level_per_eV_per_atom": 1.18, "mean_states_per_eV_per_atom_in_ranges_from_the_fermi_level": {"−1.5 to 0 eV": 1.46, "−0.3 to 0 eV": 1.37, "0 to 0.3 eV": 1.05, "0 to 1.5 eV": 0.71}, "shares_at_the_fermi_level_percent": {"Nb 4d": 71, "V 3d": 14, "the rest": 15}, "states_at_the_fermi_level_per_eV_per_atom_of_its_element": {"Nb 4d": 1.0, "V 3d": 1.01}}, "ground_state": {"method": "r²SCAN", "program": "our DFT code", "energy_above_hull_meV_per_atom": 37, "magnetic_order": "antiferromagnetic"}, "notes_on_the_results": {"notes": ["Within 1.5 eV of the Fermi level the density of states, per eV and atom and averaged over about 0.1 eV, is highest (1.77) at the lower end of that range. Within 1.5 eV of the Fermi level it is lowest (0.49) at +0.90 eV.", "The remaining notes are on the crystal's structure and ground state.", "A non-collinear magnetic order, of which none was calculated, is likely to be lower.", "In its magnetic order, a distortion strains the crystal by up to 0.2%, which is averaged out in the structure that is given."]}, "run_times": {"this_property": ["Our DFT code, r²SCAN single point with density of states (24 atoms, 140 k-points, 728-point k-mesh for the density of states, spin-polarised): 4.7 min on 16 vCPUs (AMD EPYC)."]}}